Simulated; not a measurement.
{"formula": "RuGe", "space_group": "P2_13", "property": "point defect", "of": {"defect": "B on Ge's site"}, "method": {"name": "r²SCAN supercell at one k-point, searched from several starting structures in PBEsol, corrected for its size, and set against HSE06's band edges", "program": "VASP 6.6.1, with our DFT code for the band edges and the permittivity, and pydefect 0.10.1 for the correction", "known_error": "Twenty-four acceptors' levels were 0.26 eV from measured ones on average, and mostly too deep; formation energies were 0.5 eV off for Schottky and Frenkel pairs, nearly all in halides, and a like calculation of neutral oxygen vacancies was 0.8 eV off."}, "notes": ["This method can miss carriers that trap themselves on low-spin Co in its oxides, so it may miss one on Ru here, and a shallow level may in truth be deep.", "Only the nearest neighbours are listed, so longer bonds may be left out.", "The remaining notes are on the crystal's structure and ground state.", "In an intermetallic compound, boride, carbide or silicide of a transition metal, the gap in r²SCAN can be too wide as well as too narrow."], "caution": "Some of these results are doubtful; see the notes after them.", "values": {"host_band_gap_eV": 0.61, "stable_charges": [0, -1], "transition_levels": [{"charges": "0/-1", "above_valence_band_eV": 0.01, "below_conduction_band_eV": 0.6, "kind": "shallow acceptor"}], "formation_energy_with_fermi_level_at_valence_band_top_eV": {"0": 1.73, "-1": 1.74}, "formation_energy_with_fermi_level_in_mid_gap_eV": 1.43, "growth_for_these_energies": {"favours_the_defect": "most", "chemical_potentials_from_elements_at_0_K_eV": {"B": -0.71, "Ge": -0.54}, "in_equilibrium_with": ["the phases into which the crystal would decompose, in its place", "solid RuB (structure by analogy)"]}}, "structure": {"cell": {"a": 4.854}, "sites": [["Ru", "4a", 0.3727, 0.3727, 0.3727], ["Ge", "4a", 0.6639, 0.6639, 0.6639]], "relaxed_in": "r²SCAN", "starting_structure": "a calculated one from the Materials Project"}, "ground_state": {"method": "r²SCAN", "program": "our DFT code", "energy_above_hull_meV_per_atom": 7, "magnetic_order": "none"}, "notes_on_the_results": {"notes": ["Charges from +1 to −1 were calculated, in a supercell of 64 atoms whose images lie 9.7 Å apart. There, at one mean-value k-point, away from Γ, VASP relaxed six defect structures with PBEsol, and then, with r²SCAN, the best at each charge that the defect held. A relaxation stops, often at its first step in the second functional, once it is predicted to gain under 4 meV more in the first or 8 meV in the second, and that gain is counted. One that runs out of steps may have up to 50 meV left. The size correction (after Kumagai and Oba) uses a static permittivity of 54, from our DFT code's perturbation theory with r²SCAN. That functional gives this crystal a direct gap of only 0.29 eV, so the permittivity is a rough one, from a coarse k-mesh that avoids the points of high symmetry.", "Aligned by the mean electrostatic potential, HSE06's valence-band top lies 0.24 eV below r²SCAN's, and its conduction-band bottom 0.19 eV above r²SCAN's, whose gap is 0.19 eV with the supercell's settings. Unless it is said below, a deep level stays put while those edges move, so its depth changes by that edge's shift.", "The level (0/−1) is shallow: no deeper state of its hole was found by a search that began in PBEsol, and a hydrogen-like model with a calculated band mass of 1.7 free-electron masses binds it by under 0.01 eV.", "At a charge of −1, it has 7 Ru at 2.22 to 2.89 Å, where Ge had 7 Ru at 2.45 to 2.80 Å.", "These energies put the crystal 7 meV per atom above its competing phases of other formulas, which is within the functional's error, so it is taken as level with them, which narrows the chemical potentials' range or fixes them.", "The remaining notes are on the crystal's structure and ground state.", "Learned potentials relaxed some other structures of this formula and put them higher, and DFT didn't calculate them, so one may still be lower."]}, "run_times": {"this_property": ["Our DFT code, r²SCAN single point (8 atoms, 5×5×5 k-mesh): 4 s on 4 vCPUs (AMD EPYC 9R45).", "Our DFT code, HSE06 single point with band energies, 4 runs (8 atoms, 128 k-points): from 33 s (bands at 2 k-points) to 2.5 min (bands at 15 k-points) on 16 vCPUs (AMD EPYC), summing to 7.3 min.", "Our DFT code, r²SCAN single point with band energies (8 atoms, 250 k-points, bands at 4 k-points): 8 s on 4 vCPUs (AMD EPYC).", "Our DFT code, r²SCAN DFPT permittivity and Born charges with their ground state (8 atoms, 5×5×5 k-mesh): 4.9 min on 4 vCPUs (AMD EPYC).", "Our DFT code, r²SCAN DFPT Γ-point phonons with their ground state (8 atoms, 5×5×5 k-mesh): 17 min on 4 vCPUs (AMD EPYC).", "pydefect, finite-size charge corrections, 5 runs: 2 s each on 4 vCPUs (AMD EPYC), summing to 10 s.", "Its runs, timed or not, include those on the perfect crystal, and any on an element, but not those behind its hull of competing phases."]}}